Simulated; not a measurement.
{"formula": "KTlCuBr6", "space_group": "P1", "property": "band gap", "method": {"name": "HSE06, without phonons or spin–orbit coupling, but for the values that name the coupling", "program": "dft", "known_error": "In our tests on 44 magnetic insulators of 3d metals, HSE06 missed the measured gap, mostly an edge of absorption, by 0.7 eV on average, and was usually too wide."}, "notes": ["Whether the gap is direct is judged in the zone of the magnetic cell, which is twice as large as the crystal's primitive cell and folds its bands.", "That is with the moments along c, and is only an estimate, since a magnet's band edges may be other states in the two methods.", "The remaining notes are on the crystal's structure and ground state.", "r²SCAN binds monovalent Cu in halides too weakly against divalent Cu and the metal, by 0.3 to 0.5 eV for each Cu atom in our tests against measurement. So it makes the real CuCl, CuBr and CuI unstable, and halides with less Cu too stable.", "r²SCAN+rVV10 can choose the wrong magnetic order, or give one to a crystal that really has none."], "caution": "The crystal's structure or ground state is in some doubt; see the notes after the results.", "structure": {"cell": {"a": 6.738, "b": 6.744, "c": 6.952, "alpha": 93.92, "beta": 94.15, "gamma": 113.25}, "sites": [["K", "1a", 0, 0, 0], ["Tl", "1a", 0.656, 0.3396, 0.4992], ["Cu", "1a", 0.3017, 0.6868, 0.5064], ["Br", "1a", 0.338, 0.4189, 0.2743], ["Br", "1a", 0.3422, 0.0212, 0.6952], ["Br", "1a", 0.5794, 0.6544, 0.7311], ["Br", "1a", 0.6018, 0.0129, 0.2394], ["Br", "1a", 0.9758, 0.6615, 0.3107], ["Br", "1a", 0.989, 0.397, 0.7573]], "relaxed_in": "r²SCAN+rVV10", "starting_structure": "a calculated one from the Alexandria database"}, "values": {"band_gap_eV": 2.17, "gap_type": "indirect", "least_direct_gap_eV": 2.31, "band_gap_with_spin_orbit_eV": 2.14, "sizes_of_the_largest_moments_within_atomic_spheres_μB": {"Cu": 0.58}}, "ground_state": {"method": "r²SCAN+rVV10", "program": "dft", "energy_above_hull_meV_per_atom": 44, "band_gap_eV": 0.94, "band_gap_with_spin_orbit_eV": 0.92, "magnetic_order": "antiferromagnetic", "kind_of_order_is_decided_in_this_method": false}, "notes_on_the_results": {"notes": ["The gap with spin–orbit coupling is HSE06's, less the 0.03 eV that the coupling takes from the gap in r²SCAN+rVV10 on this structure.", "The remaining notes are on the crystal's structure and ground state.", "The magnetic order is undecided, since the lowest states are too close to rank with confidence.", "The gap depends on the order: in r²SCAN+rVV10 and on the same k-points, another state, with a net moment of 1.0 μB per formula unit, has a gap that is 0.14 eV narrower."]}, "run_times": {"this_property": ["HSE06 single point with band energies (18 atoms, 12 k-points, bands at 6 k-points, spin-polarised): 86 s on 16 vCPUs (Intel Xeon)."]}}